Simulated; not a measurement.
{"formula": "C26H22N4O6", "space_group": "P-1", "property": "band gap under pressure", "method": {"name": "r²SCAN+rVV10, from cells of slightly less and more volume with the shape and atoms relaxed, at 0 K", "program": "dft", "known_error": "In our tests of r²SCAN on nine mostly stiff crystals without moments, the gap's dE/d ln V was on average 1.0 eV from the measured one and its dE/dP 7 meV per GPa, though a soft crystal's error per GPa can be many times that."}, "notes": ["Its molecules, chains or layers are only weakly bound to one another, so the modulus, and any slope per GPa, is rough."], "caution": "Some of these results are doubtful; see the notes after them.", "structure": {"cell": {"a": 7.188, "b": 7.774, "c": 9.765, "alpha": 76.4, "beta": 80.74, "gamma": 85.33}, "sites": [["C", "2i", 0.0014, 0.084, 0.3561], ["C", "2i", 0.1691, 0.9448, 0.5517], ["C", "2i", 0.1715, 0.0299, 0.4087], ["C", "2i", 0.1833, 0.5185, 0.24], ["C", "2i", 0.2299, 0.2791, 0.897], ["C", "2i", 0.2377, 0.2049, 0.7803], ["C", "2i", 0.239, 0.688, 0.2306], ["C", "2i", 0.2609, 0.5425, 0.9978], ["C", "2i", 0.2671, 0.4578, 0.8764], ["C", "2i", 0.284, 0.3104, 0.6446], ["C", "2i", 0.3114, 0.7862, 0.0973], ["C", "2i", 0.3172, 0.4867, 0.6331], ["C", "2i", 0.3242, 0.7127, 0.9796], ["H", "2i", 0.0814, 0.2571, 0.1794], ["H", "2i", 0.1258, 0.4355, 0.3417], ["H", "2i", 0.1958, 0.1986, 1.0033], ["H", "2i", 0.2064, 0.0672, 0.7952], ["H", "2i", 0.2247, 0.7426, 0.3243], ["H", "2i", 0.2929, 0.2578, 0.5502], ["H", "2i", 0.3223, 0.7743, 0.6727], ["H", "2i", 0.3507, 0.5762, 0.5297], ["H", "2i", 0.358, 0.9183, 0.0871], ["H", "2i", 0.3846, 0.7843, 0.8752], ["H", "2i", 0.4428, 0.0332, 0.369], ["O", "2i", 0.0049, 0.8447, 0.7844], ["O", "2i", 0.338, 0.8907, 0.5996], ["O", "2i", 0.3356, 0.0557, 0.3159], ["N", "2i", 0.1926, 0.4476, 0.1273], ["N", "2i", 0.3099, 0.5592, 0.7449]], "relaxed_in": "r²SCAN+rVV10", "starting_structure": "a measured one from the Crystallography Open Database"}, "values": {"gap_slope_with_pressure_meV_per_GPa": 30.0, "gap_slope_with_log_volume_eV": -0.5, "least_direct_gap_slope_with_log_volume_eV": -0.36, "hydrostatic_bulk_modulus_GPa": 16.5}, "ground_state": {"method": "r²SCAN+rVV10", "program": "dft", "energy_above_hull_meV_per_atom": 231, "band_gap_eV": 1.74, "magnetic_order": "none"}, "notes_on_the_results": {"notes": ["With 2% less and more volume (steps of 0.02 in ln V), and the shape and atoms relaxed, the pressure changes by +0.35 and −0.31 GPa, which is a bulk modulus of 16.5 GPa. Each 1% of volume changes a by 0.43%, b by 0.21% and c by 0.32%, and the angles too.", "The r²SCAN+rVV10 gap changes by +10 meV when squeezed and by −9 meV when stretched, so dE/d ln V is −0.50 eV and dE/dP is 30.0 meV per GPa.", "The least direct gap changes by +8 meV when squeezed and by −7 meV when stretched, so its dE/d ln V is −0.36 eV and its dE/dP is 22.0 meV per GPa.", "A slope of under 1 eV in the volume is within the method's error, so even its sign is unsure.", "The remaining notes are on the crystal's structure and ground state.", "Its volume ends 5% smaller than in the measured structure from which it began. The calculation leaves out thermal and zero-point expansion.", "In our tests on crystals of molecules, so narrow a gap in r²SCAN+rVV10 was typically 25 to 40% narrower than HSE06's, which may itself be too narrow."]}, "run_times": {"this_property": ["r²SCAN+rVV10 relaxation in a fixed cell, 11 runs (58 atoms, 90 k-points): from 32 s (2 steps) to 2.8 min (9 steps) on 16 vCPUs (Intel Xeon), summing to 17 min.", "r²SCAN+rVV10 single point with band energies, 3 runs (58 atoms, bands at 81 k-points): from 17 s (24 k-points) to 33 s (18 k-points) on 16 vCPUs, summing to 71 s.", "Together these used 4.9 vCPU-hours."]}}